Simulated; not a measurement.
{"formula": "GaSe2", "space_group": "P-1", "property": "Bader charges", "method": {"name": "r²SCAN+rVV10, with Bader's analysis of the density", "program": "our DFT code", "known_error": "In our tests on over 100 crystals, our DFT code's and VASP's mean charges of an element differed by 0.01 e in the median, and by about 0.3 e at most, in perchlorates, where our DFT code's match a calculation with all the electrons."}, "notes": ["Sites are numbered by element in the order of the structure's list, and are given only where an element's atoms differ by 0.05 e or more.", "A Bader charge is not an oxidation state: in a salt it's usually smaller, and in an alloy it also counts how the atoms share the space.", "Our own script averages the atoms' charges, and gives any maximum of the density on a bond between two like atoms of a non-metal or metalloid to those atoms."], "caution": "The crystal's structure or ground state is in some doubt; see the notes after the results.", "values": {"mean_charges_e": {"Ga": 1.06, "Se": -0.53}, "charges_of_unlike_sites_e": {"Se1": -0.34, "Se2": -0.72}, "mean_basin_volumes_Å3": {"Ga": 14.5, "Se": 31.2}}, "structure": {"cell": {"a": 3.851, "b": 5.271, "c": 7.83, "alpha": 100.43, "beta": 96.9, "gamma": 96.34}, "sites": [["Ga", "2i", 0.2134, 0.5027, 0.3329], ["Se", "2i", 0.1622, 0.6969, 0.0879], ["Se", "2i", 0.3184, 0.779, 0.6308]], "relaxed_in": "r²SCAN+rVV10", "starting_structure": "a calculated one from the Alexandria database"}, "ground_state": {"method": "r²SCAN+rVV10", "program": "our DFT code", "energy_above_hull_meV_per_atom": 89, "magnetic_order": "none"}, "notes_on_the_results": {"notes": ["The remaining notes are on the crystal's structure and ground state.", "At its size, the gap in r²SCAN+rVV10 is typically 20 to 40% too narrow, by our tests, and can be under half the real one."]}, "run_times": {"this_property": ["Our DFT code, r²SCAN+rVV10 single point with Bader charges (6 atoms, 240 k-points): 10 s on 16 vCPUs (AMD EPYC)."]}}